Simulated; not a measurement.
{"formula": "Y3AgGa3", "space_group": "C2/m", "property": "plasma frequency and Fermi velocity", "method": {"name": "r²SCAN", "program": "The DFT code and BoltzTraP2 26.3.1", "known_error": "In our tests on 28 metals, its plasma frequencies missed the measured ones by 13% in the median and were mostly too high, most of all in the magnets Fe and FeSn, at 1.7 and 2.6 times the measured."}, "notes": ["BoltzTraP2 interpolated the bands from 507 irreducible k-points. The sums over the Fermi surface are at 300 K, without spin–orbit coupling. The plasma frequency is Drude's, unscreened. All electrons are taken to have one mean free path λ, which isn't calculated. Correlations that make electrons heavier are left out."], "caution": "The crystal's structure or ground state is in some doubt; see the notes after the results.", "structure": {"cell": {"a": 10.759, "b": 4.403, "c": 14.273, "beta": 110.16}, "sites": [["Y", "4i", 0.0372, 0, 0.3811], ["Y", "4i", 0.1038, 0, 0.9243], ["Y", "4i", 0.2376, 0, 0.2242], ["Ag", "4i", 0.2541, 0, 0.6065], ["Ga", "4i", 0.3758, 0, 0.4538], ["Ga", "4i", 0.3912, 0, 0.9249], ["Ga", "4i", 0.4741, 0, 0.7726]], "relaxed_in": "r²SCAN", "starting_structure": "a calculated one from the Alexandria database"}, "values": {"plasma_frequency_eV": 2.3, "rms_fermi_velocity_1e5_m_per_s": 3.13, "resistivity_times_mean_free_path_1e-16_ohm_m2": 32.2, "lowest_plasma_frequency_eV": 1.78, "highest_plasma_frequency_eV": 2.86, "resistivity_times_mean_free_path_along_best_axis_1e-16_ohm_m2": 23.1, "resistivity_times_mean_free_path_along_worst_axis_1e-16_ohm_m2": 46.7}, "ground_state": {"method": "r²SCAN", "program": "dft", "energy_above_hull_meV_per_atom": 19, "magnetic_order": "none", "kind_of_order_is_decided_in_this_method": false}, "notes_on_the_results": {"notes": ["The plasma frequency is 2.86 eV along b, 2.14 at 11° from a and 1.78 at 11° from the normal to the ab plane, with a root mean square of 2.30. On their own k-mesh, these sums have 0.47 states per eV and atom at the Fermi level.", "The resistivity times λ is 23.1 × 10⁻¹⁶ Ω m² along b, 35.2 at 12° from a and 46.7 at 12° from the normal to the ab plane, with a harmonic mean of 32.2.", "The remaining notes are on the crystal's structure and ground state.", "The magnetic order is undecided, since the lowest states are too close to rank with confidence."]}, "run_times": {"this_property": ["r²SCAN single point with band energies, 5 runs (14 atoms, 144 k-points): from 14 s (bands at 82 k-points) to 46 s (bands at 320 k-points) on 16 vCPUs (AMD EPYC), summing to 2.7 min.", "BoltzTraP2, band interpolation and Boltzmann transport, 3 runs (14 atoms, 9 bands): from 2 s (198 irreducible k-points) to 4 s (507 irreducible k-points) on 4 vCPUs (AMD EPYC), summing to 9 s.", "Together these used 43 vCPU-minutes."]}}